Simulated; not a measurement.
{"formula": "Ag2CdO4", "space_group": "I4_1/a", "property": "doping limits", "method": {"name": "r²SCAN supercells of the charged native defects, at one k-point, corrected for their size, and set against HSE06's band edges", "program": "VASP 6.6.1, with our DFT code for the band edges and the permittivity, and pydefect 0.10.1 for the correction", "known_error": "Where two crystals' limits differed by 0.75 eV or more, the one with the lower value had reached the higher measured carrier density in 26 of 26 p-type pairs, mostly against three oxides, and 36 of 47 n-type ones, and in wide gaps the limits can be too hopeful by 0.7 eV or more."}, "notes": ["The limits are from vacancies of Ag, Cd and O; interstitial Ag, Cd and O; the antisites O on Ag, O on Cd, Ag on O, Ag on Cd, Cd on O and Cd on Ag. Net charges are in brackets, with any spin. With its electrons paired, each is taken at its usual charges, or, if it has none, at growing charges of both signs, up to one that is too great for it, and beyond 4 only as far as its ions' full charges lead. Unpaired electrons are tried where one of those states has a level for them. A listed state needn't be the defect's stable one anywhere in the gap, and at a high charge may include carriers that the host traps beside it. The supercell has 70 atoms, and its images lie 10.0 Å apart. There, at one mean-value k-point, away from Γ, VASP relaxed 71 defect structures with PBEsol, and then, with r²SCAN, each defect's best at each charge that it held. A relaxation stops, often at its first step in the second functional, once it is predicted to gain under 4 meV more in the first or 8 meV in the second, and that gain is counted. One that runs out of steps may have up to 50 meV left. The size correction (after Kumagai and Oba) uses a static permittivity of 11.9 to 16.8 by axis.", "A limit is the Fermi level at which the first of these native defects costs nothing, and says nothing of whether a dopant dissolves or is shallow.", "The remaining notes are on the crystal's structure and ground state.", "The gap of an oxide of Zn, Cd, In or tetravalent Sn in r²SCAN is often half the real one."], "caution": "Some of these results are doubtful; see the notes after them.", "values": {"host_band_gap_eV": 2.15, "p_type_limit_above_valence_band_eV": 0.25, "n_type_limit_below_conduction_band_eV": -1.06, "growth_for_these_limits": "the one that needs the least gas", "are_only_lower_bounds": true}, "structure": {"origin_choice": 2, "cell": {"a": 5.874, "c": 10.033}, "sites": [["Ag", "8c", 0, 0, 0], ["Cd", "4b", 0, 0.25, 0.625], ["O", "16f", 0.1541, 0.0503, 0.8245]], "relaxed_in": "r²SCAN", "starting_structure": "a guess, made by putting other elements into another crystal's structure, and relaxing or resizing it with learned potentials"}, "ground_state": {"method": "r²SCAN", "program": "our DFT code", "energy_above_hull_meV_per_atom": 0, "magnetic_order": "none"}, "notes_on_the_results": {"notes": ["Aligned by the mean electrostatic potential, HSE06's valence-band top lies 0.87 eV below r²SCAN's, and its conduction-band bottom 0.21 eV above r²SCAN's, whose gap is 1.08 eV with the supercell's settings. The chemical potentials are bounded by the crystal's competing phases, calculated in our DFT code with r²SCAN at 0 K, and by O₂ at 1000 K and 1 bar, with free energies from CODATA and the NIST-JANAF tables. Any lower form of its own formula is ignored.", "p-type limit: 0.25 eV, counted from the valence-band top into the gap. With the Fermi level there, the O vacancy (2+) costs nothing. By HSE06's edges that is too near the edge to tell whether p-type doping is hindered. This is with chemical potentials, counted from the elements at 0 K, of −0.17 eV for Ag, −2.38 eV for Cd and −0.14 eV for O, in equilibrium with solid AgO from the Materials Project and solid CdO from the Materials Project. By these energies the crystal can't form from O₂ at 1000 K and 1 bar (−1.10 eV for O), so the growth that needs the least of that gas is taken, whether or not it is the best. For p-type doping it is usually the worst.", "In that growth, with the Fermi level at the valence-band top, the formation energies, in the order in which the donors would pin it, are −0.50 eV for the O vacancy (2+), −0.22 eV for Ag on Cd (+), −0.10 eV for Ag on O (2+, spin 1/2), 0.09 eV for interstitial Ag (2+, spin 1/2), 0.15 eV for the O vacancy (+, spin 1/2), 0.57 eV for interstitial Cd (2+), 0.78 eV for Cd on O (2+), 1.18 eV for Ag on O (3+), 1.50 eV for interstitial Ag (3+), 0.76 eV for Ag on O (+), 1.04 eV for interstitial Ag (+), 4.27 eV for O on Cd (3+, spin 5/2), 2.01 eV for O on Ag (+, spin 1), 2.12 eV for Cd on O (+, spin 1/2), 4.81 eV for O on Cd (2+, spin 2) and 4.70 eV for O on Cd (+, spin 3/2). Where a defect costs more at a greater charge, by these energies it never takes that charge with the Fermi level in the gap. Around the O vacancy (2+), its 2 nearest Ag (at first 2.00 Å away) move about 0.05 Å inwards, and its nearest Cd (at first 2.40 Å away) moves about 0.15 Å outwards.", "n-type limit: −1.06 eV, counted from the conduction-band bottom into the gap, and so inside the band. Only with the Fermi level there would Cd on Ag (−) cost nothing. This is in the same growth.", "In that growth, with the Fermi level at the conduction-band bottom, the formation energies, in the order in which the acceptors would pin it, are 1.06 eV for Cd on Ag (−), 3.29 eV for the Ag vacancy (3−), 2.61 eV for the Cd vacancy (2−), 3.21 eV for the Ag vacancy (2−, spin 1/2), 4.01 eV for O on Cd (2−), 5.61 eV for interstitial O (2−), 3.03 eV for O on Ag (−), 4.06 eV for O on Cd (−, spin 1/2) and 4.28 eV for the Cd vacancy (−, spin 1/2). Where a defect costs more at a greater charge, by these energies it never takes that charge with the Fermi level in the gap. Cd on Ag (−) has 4 O at 2.18 Å, where Ag had 4 O at 2.00 Å.", "O on Ag (3+), O on Ag (2+), O on Cd (4+), Ag on O (5+), Ag on O (4+), Cd on O (4+) and Cd on O (3+) are left out, since each doesn't hold that charge here, and takes electrons from the valence band or from distant atoms. Interstitial O (−), O on Ag (3−), O on Ag (2−), O on Cd (4−), O on Cd (3−), Ag on O (−), Cd on O (2−) and Cd on O (−) are left out, since each doesn't hold that charge here, and gives electrons to the conduction band or to distant atoms. Whether a defect holds a charge was tested only in PBEsol or r²SCAN, so a state that is left out might be held with the Fermi level between r²SCAN's band edge and HSE06's. Both limits lie beyond r²SCAN's own band edges, so such a state could pin the Fermi level sooner. A hole or an electron in a wide orbital that is made of a band's own states is taken to move with that band's edge from r²SCAN to HSE06. The formation energies above include that change, which is 1.73 eV for interstitial Ag (3+), 1.73 eV for O on Cd (2+, spin 2), 1.73 eV for O on Cd (3+, spin 5/2), 0.87 eV for O on Cd (+, spin 3/2), 1.73 eV for Ag on O (3+) and 0.87 eV for the Cd vacancy (−, spin 1/2). Far inside a band, a charge state that wasn't calculated can form first. So may one that the defect doesn't hold at the band's edge. Such a limit can therefore be too hopeful, by up to about 1 eV.", "A separate study of Ag on Cd found a state at a charge of −1 that isn't counted here. In the same growth it would put the n-type limit at −0.51 eV, so the one that is given may be too hopeful."]}, "run_times": {"this_property": ["Our DFT code, r²SCAN single point (14 atoms, 4×4×4 k-mesh): 5 s on 4 vCPUs (AMD EPYC).", "Our DFT code, HSE06 single point with band energies (14 atoms, 5×5×5 k-mesh, bands at 2 k-points): 81 s on 16 vCPUs (AMD EPYC).", "Our DFT code, r²SCAN single point with band energies (14 atoms, 5×5×5 k-mesh, bands at 4 k-points): 9 s on 4 vCPUs (AMD EPYC).", "Our DFT code, r²SCAN DFPT Γ-point phonons, permittivity and Born charges with their ground state (14 atoms, 128 k-points, further k-points of its own for the field's response): 59 s on 16 vCPUs (AMD EPYC).", "pydefect, finite-size charge corrections, 102 runs: 2 to 5 s each on 4 vCPUs, summing to 4.1 min.", "Its runs, timed or not, include those on the perfect crystal, and any on an element, but not those behind its hull of competing phases."]}}